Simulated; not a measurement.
{"formula": "Y6Te5Se", "space_group": "C2/m", "property": "electric field gradients and quadrupole couplings", "method": {"name": "r²SCAN+rVV10", "program": "dft", "known_error": "In our tests on 74 crystals, 83 quadrupole couplings of various elements lay typically 10% from the measured ones, and within 25% four times in five, though small ones can be far off."}, "notes": ["The gradients are for atoms at rest. Vzz is the tensor's principal value of largest size. A site's number counts its element's sites in the structure's order.", "Spin–orbit coupling is left out, which can move the gradients at and beside Te. In our tests it moved some heavy elements' by next to nothing, and Bi's in Bi₂Se₃ by over half."], "caution": "Some of these results are doubtful; see the notes after them.", "values": {"sites": {"Y1": {"Vzz_1e21_V_per_m2": -0.72, "asymmetry": 0.56}, "Y2": {"Vzz_1e21_V_per_m2": -0.82, "asymmetry": 0.89}, "Te1": {"Vzz_1e21_V_per_m2": 6.35, "asymmetry": 0.87}, "Te2": {"Vzz_1e21_V_per_m2": -4.52, "asymmetry": 0.29}, "Te3": {"Vzz_1e21_V_per_m2": -2.58, "asymmetry": 0.01}, "Se": {"Vzz_1e21_V_per_m2": 0.96, "asymmetry": 0.27, "Vzz_axis": "towards a neighbouring Y"}}}, "structure": {"cell": {"a": 7.468, "b": 12.916, "c": 7.431, "beta": 109.28}, "sites": [["Y", "4i", 0.2786, 0, 0.737], ["Y", "8j", 0.2252, 0.3485, 0.7272], ["Te", "2a", 0, 0, 0], ["Te", "4g", 0, 0.3233, 0], ["Te", "4h", 0, 0.1641, 0.5], ["Se", "2d", 0, 0.5, 0.5]], "relaxed_in": "r²SCAN+rVV10", "starting_structure": "a calculated one from the Alexandria database"}, "ground_state": {"method": "r²SCAN+rVV10", "program": "dft", "energy_above_hull_meV_per_atom": 31, "magnetic_order": "none"}, "notes_on_the_results": {"notes": ["At Se, a coarser mesh of k-points changes the gradient by 6%.", "By Löwdin's projections, Se's p orbital along the axis of Vzz holds 1.50 electrons, and the two across it 1.50 each on average. These counts move charge from anions to cations, so they compare only between sites with like neighbours, and to about 0.03 electron. In our tests an imbalance of under 0.2 electron followed the gradient poorly.", "At Y1, Y2, Te1, Te2 and Te3, a coarser mesh of k-points may change the gradient by up to a quarter, or by 0.04 × 10²¹ V/m² where it is small.", "Where the asymmetry is near 1, Vzz's sign and axis say little."]}, "run_times": {"this_property": ["r²SCAN+rVV10 single point with electric field gradients, 2 runs (12 atoms): 20 s (288 k-points) and 30 s (576 k-points) on 16 vCPUs (AMD EPYC).", "r²SCAN+rVV10 single point (12 atoms, 288 k-points): 31 s on 16 vCPUs (AMD EPYC).", "Together these used 22 vCPU-minutes."]}}